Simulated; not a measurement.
{"formula": "Ce8Sb2S15", "space_group": "I4_1cd", "property": "a calculation that gave no result", "of": "relaxed structure and ground state", "method": {"name": "vdW-DF3-opt2", "program": "VASP 6.6.1", "in_general": "The crystal is relaxed with density functional theory in VASP, a plane-wave PAW code, using vdW-DF3-opt2, a nonlocal van der Waals functional, with spin. DFT starts from a learned potential's guess (PET-MAD or PET-OMat) where that lies near the starting structure, and from the starting structure too where the guess goes far. A few collinear magnetic orders are tried wherever a moment survives, and the relaxation keeps the starting symmetry unless such an order lowers it. All this is at 0 K, for perfectly ordered crystals, without zero-point energy, spin–orbit coupling or a Hubbard U. VASP gives the energies, forces and stresses, and our own optimiser moves the atoms and the cell, with the stress corrected for the finite cutoff."}, "notes": ["Its times may leave out other runs that it had begun."], "structure": {"relaxed_in": null, "starting_structure": "a measured one from the Crystallography Open Database", "before_relaxation": {"space_group": "I4_1cd", "cell": {"a": 15.787, "c": 19.799}, "sites": [["Ce", "16b", 0.0189, 0.1498, 0], ["Ce", "16b", 0.0196, 0.3455, 0.8804], ["Ce", "16b", 0.1383, 0.2067, 0.248], ["Ce", "16b", 0.1424, 0.3506, 0.0671], ["Sb", "16b", 0.1028, 0.2844, 0.6651], ["S", "8a", 0, 0, 0.0689], ["S", "16b", 0.0235, 0.1714, 0.3612], ["S", "16b", 0.0267, 0.3267, 0.5164], ["S", "16b", 0.0367, 0.3487, 0.1914], ["S", "16b", 0.038, 0.1475, 0.6945], ["S", "16b", 0.1569, 0.1666, 0.1011], ["S", "16b", 0.1589, 0.2464, 0.9411], ["S", "16b", 0.1606, 0.3267, 0.7778]]}}, "notes_on_the_results": {"notes": ["It was stopped before it finished."]}, "run_times": {"this_calculation": ["The learned potential PET-MAD, first guess at the structure, which DFT may not use (100 atoms): 19 s on 4 vCPUs (AMD EPYC).", "VASP, vdW-DF3-opt2 single point, unfinished (100 atoms, 4 k-points, spin-polarised, light settings): 10 h on 32 vCPUs (AMD EPYC).", "Together these used 320 vCPU-hours."]}}